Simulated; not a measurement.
{"formula": "Hg3CdS4", "space_group": "I-42m", "property": "point defect", "of": {"defect": "Li on Cd's site"}, "method": {"name": "DD-RSH-CAM supercell at one k-point, with the atoms held where r²SCAN+rVV10 left them after a search in PBEsol, and corrected for its size", "program": "VASP 6.6.1, with our DFT code for the band gap and the permittivities, and pydefect 0.10.1 for the correction", "known_error": "Four deep acceptors' levels were 0.4 to 1.2 eV deeper than measured."}, "notes": ["Those differ slightly, which adds to the error of any difference between the runs, and can by itself fail a check.", "Charges from +1 to −1 were calculated, in a supercell of 48 atoms whose images lie 11.0 Å apart. There, at one mean-value k-point, away from Γ, VASP relaxed eight defect structures with PBEsol, and then, with r²SCAN+rVV10, the best at each charge that the defect held. A relaxation stops, often at its first step in the second functional, once it is predicted to gain under 4 meV more in the first or 8 meV in the second, and that gain is counted. One that runs out of steps may have up to 50 meV left. The size correction (after Kumagai and Oba) uses a static permittivity of 18.3 to 18.4 by axis, from our DFT code's perturbation theory with r²SCAN. That functional gives this crystal a direct gap of only 0.24 eV, so the permittivity is a rough one, from a coarse k-mesh that avoids the points of high symmetry.", "This Li has no valence electron left to give once the defect's charge is −1, so at +1 the further holes are on the host's atoms, some of which may have formed a new bond. Only the nearest neighbours are listed, so longer bonds may be left out.", "The remaining notes are on the crystal's structure and ground state.", "The ground state's two gaps alone don't show whether spin–orbit coupling has inverted the bands."], "caution": "The crystal's structure or ground state is in some doubt; see the notes after the results.", "values": {"host_band_gap_eV": 0.99, "stable_charges": [1, -1], "transition_levels": [{"charges": "+1/-1", "above_valence_band_eV": 0.45, "below_conduction_band_eV": 0.55}]}, "structure": {"cell": {"a": 5.883, "c": 11.767}, "sites": [["Hg", "2a", 0, 0, 0], ["Hg", "4d", 0, 0.5, 0.25], ["Cd", "2b", 0, 0, 0.5], ["S", "8i", 0.2484, 0.2484, 0.3758]], "relaxed_in": "r²SCAN+rVV10", "starting_structure": "a calculated one from the Alexandria database"}, "ground_state": {"method": "r²SCAN+rVV10", "program": "our DFT code", "energy_above_hull_meV_per_atom": 35, "magnetic_order": "none"}, "notes_on_the_results": {"notes": ["VASP then ran DD-RSH-CAM on two of the defect's structures and on the perfect cell, with the atoms held. Those are the states that were stable in r²SCAN or might become so, and the hybrid hasn't tested any other charge. The valence-band top is the perfect cell's highest level, moved by r²SCAN's step from its k-point to the true top, and the gap of 1.0 eV is DD-RSH-CAM's by our DFT code. These values leave out spin–orbit coupling, which narrows the ground state's gap by 0.05 eV. DD-RSH-CAM's share of exact exchange falls from 100% at short range to 10% at long range, which is the inverse of the crystal's electronic permittivity, and is half way between at 0.4 Å.", "As the Fermi level rises through the gap, the defect's charge goes from +1 to −1. (+1/−1) lies 0.45 eV above the valence-band top and 0.55 eV below the conduction-band bottom. It takes more than one electron at once (negative U), and there the charge 0 lies 0.43 eV higher by a hydrogen-like estimate.", "Counting from the valence-band top, the study from r²SCAN+rVV10's energies, in HSE06's gap of 0.8 eV, has (+1/−1) at 0.19 eV. That puts (+1/−1) 0.63 eV below HSE06's conduction-band bottom.", "At a charge of −1, it has 4 S at 2.43 Å, where Cd had 4 S at 2.53 Å. At a charge of +1, it has 4 S at 2.31 to 2.41 Å, where Cd had 4 S at 2.53 Å, and lies 0.4 Å off the site, and 2 S atoms have moved 1.1 Å off their sites.", "The remaining notes are on the crystal's structure and ground state.", "In r²SCAN+rVV10, a gap as narrow as this crystal's is often half the real one, or less."]}, "run_times": {"this_property": ["Our DFT code, r²SCAN DFPT permittivity and Born charges with their ground state (8 atoms, 200 k-points, 10×10×10 k-mesh for the density and further k-points of its own for the field's response): 41 s on 16 vCPUs (AMD EPYC).", "Our DFT code, RPA@r²SCAN dielectric matrix at one q-point with its ground state (8 atoms, 4 k-points, 849 empty bands, 150 eV screening cutoff): 19 s on 16 vCPUs (AMD EPYC).", "Our DFT code, DD-RSH-CAM single point (8 atoms, 75 k-points): 44 s on 16 vCPUs (AMD EPYC).", "Our DFT code, DD-RSH-CAM's screened stand-in single point with band energies (8 atoms, 75 k-points, bands at 3 k-points): 63 s on 16 vCPUs (AMD EPYC).", "Our DFT code, r²SCAN single point, 2 runs (8 atoms): 7 s (200 k-points) and 10 s (75 k-points) on 4 vCPUs.", "Our DFT code, r²SCAN single point with band energies, 3 runs (8 atoms): from 7 s (147 k-points, bands at 3 k-points) to 22 s (147 k-points, bands at 70 k-points) on 4 vCPUs, summing to 37 s.", "Our DFT code, HSE06 single point (8 atoms, 75 k-points): 35 s on 16 vCPUs (AMD EPYC).", "Our DFT code, HSE06 single point with band energies (8 atoms, 75 k-points, bands at 3 k-points): 58 s on 16 vCPUs (AMD EPYC).", "Our DFT code, r²SCAN DFPT permittivity and Born charges with their ground state (8 atoms, 75 k-points): 9.1 min on 4 vCPUs (AMD EPYC).", "Our DFT code, r²SCAN DFPT Γ-point phonons with their ground state (8 atoms, 75 k-points): 7.1 min on 16 vCPUs (AMD EPYC).", "pydefect, finite-size charge corrections, 9 runs: 2 s each on 4 vCPUs (AMD EPYC), summing to 18 s.", "Its runs, timed or not, include those on the perfect crystal, and the semilocal search for the defect's structures."]}}